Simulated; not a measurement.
{"formula": "AlSbSe4", "space_group": "C2/m", "property": "lattice thermal conductivity", "of": {"temperature_K": 600}, "method": {"name": "the phonons' Boltzmann equation with three-phonon, four-phonon and isotope scattering but none by electrons, and wave-like tunnelling between branches, on forces from r²SCAN+rVV10", "program": "The DFT code, phono3py 4.13 and FourPhonon 1.3, with our own scripts for the force constants", "known_error": "In our test on six metals, against the lattice's part in published calculations that have the electrons' scattering, three came within 15% and three were about 2 to 4 times too high, and four carbides and nitrides that we checked for their high values were 4 to 9 times too high."}, "notes": ["The crystal is taken as perfectly ordered, and any mixing of its elements on one kind of site, as in a solid solution, would usually lower the conductivity, and greatly if their masses differ widely.", "The conductivity is a mean over directions, for the perfect lattice as it is at 0 K, whether or not that survives to this temperature.", "The force constants were fitted to the forces in 244 randomly displaced supercells, without the long-range forces of Born charges, which need a gap.", "Across weak bonds the value is the least sure: in three layered crystals, other random supercells moved it by 11 to 24%, and the ratio of the best direction to the worst by up to 37%.", "The strongest bonds set the cubic forces' share, which says little of a loosely held atom.", "The carriers' medians are weighted by the heat that each mode carries, and that of the free path needn't be the product of the other two. These medians follow whichever modes still carry the heat, so more scattering can raise them.", "The carriers' speed along a direction is only its part that way, and the figures that name no direction are of the mean.", "Branches are counted from the lowest at each wavevector.", "The phonons' mesh has 2,090 wavevectors, and a listed mode's share of the heat is that of all its equivalent wavevectors together. The modes nearest Γ also stand for the longer waves that the mesh misses, so their shares, and those of the lowest frequencies, depend on the mesh.", "Tunnelling between branches is in the conductivity, and is left out of the shares of the heat and of the medians.", "An element's sites are numbered in the order in which the structure lists them.", "The heat capacity and the diffusivity too are the vibrations' alone.", "The supercells' electrons are smeared by 0.2 eV, which weakens any anomaly that comes from the Fermi surface.", "Wavevectors q are in the reciprocal axes of the conventional cell.", "The values leave out spin–orbit coupling."], "caution": "Some of these results are doubtful; see the notes after them.", "structure": {"cell": {"a": 12.52, "b": 3.715, "c": 6.394, "beta": 98.63}, "sites": [["Al", "2a", 0, 0, 0], ["Sb", "2d", 0, 0.5, 0.5], ["Se", "4i", 0.1267, 0, 0.3561], ["Se", "4i", 0.3807, 0, 0.1222]], "relaxed_in": "r²SCAN+rVV10", "starting_structure": "a calculated one from the Alexandria database"}, "values": {"conductivity_W_per_m_K": 3.1, "conductivity_by_axis_W_per_m_K": {"a": 0.69, "b": 4.6, "c": 4.1}, "principal_conductivities_W_per_m_K": [0.6, 4.1, 4.6], "isotopically_pure_conductivity_W_per_m_K": 3.1, "conductivity_in_100_nm_grains_W_per_m_K": 2.3, "conductivity_by_axis_within_one_100_nm_grain_W_per_m_K": {"a": 0.44, "b": 3.7, "c": 3.0}, "frequency_below_which_heat_is_carried_in_100_nm_grains_cm-1": {"50%": 59, "90%": 107}, "percent_of_heat_by_the_lowest_three_branches_in_100_nm_grains": 71, "lattice_thermal_diffusivity_mm2_per_s": 1.9, "isochoric_heat_capacity_MJ_per_m3_K": 1.67, "heat_carriers": {"median_free_path_nm": 18, "median_speed_km_per_s": 2.4, "median_lifetime_ps": 5.8, "percent_of_heat_capacity_that_carries_half_the_heat": 2.1}, "heat_carriers_along_the_best_direction": {"median_speed_km_per_s": 2.1, "median_lifetime_ps": 4.9, "percent_of_heat_capacity_that_carries_half_the_heat": 1.9}, "heat_carriers_along_the_worst_direction": {"median_speed_km_per_s": 1.2, "median_lifetime_ps": 29, "percent_of_heat_capacity_that_carries_half_the_heat": 0.1}, "frequency_below_which_heat_is_carried_cm-1": {"50%": 48, "90%": 100}, "percent_of_heat_by_frequency_cm-1": {"0 to 20": 11, "20 to 40": 31, "40 to 60": 18, "60 to 80": 17, "80 to 100": 13, "100 to 120": 5, "120 to 140": 2, "over 140": 4}, "percent_of_heat_by_branch": {"1": 16, "2": 26, "3": 35, "4": 12, "5": 5, "6": 1, "7 to 18": 5}, "modes_that_carry_the_most_heat": [{"branch": 3, "at": "q = (0, 0, 1/11)", "equivalent_wavevectors": 2, "frequency_cm-1": 22, "speed_km_per_s": 4.7, "lifetime_ps": 79, "percent_of_heat": 3.0}, {"branch": 3, "at": "q = (1/5, 1/19, 0)", "equivalent_wavevectors": 4, "frequency_cm-1": 23, "speed_km_per_s": 4.2, "lifetime_ps": 32, "percent_of_heat": 1.8}, {"branch": 3, "at": "q = (1/5, 0, −1/11)", "equivalent_wavevectors": 2, "frequency_cm-1": 25, "speed_km_per_s": 4.5, "lifetime_ps": 45, "percent_of_heat": 1.6}, {"branch": 3, "at": "q = (0, 1/19, 0)", "equivalent_wavevectors": 2, "frequency_cm-1": 22, "speed_km_per_s": 4.5, "lifetime_ps": 42, "percent_of_heat": 1.4}, {"branch": 3, "at": "q = (1/5, 0, 1/11)", "equivalent_wavevectors": 2, "frequency_cm-1": 24, "speed_km_per_s": 4.2, "lifetime_ps": 48, "percent_of_heat": 1.2}, {"branch": 3, "at": "q = (1/5, 0, 0)", "equivalent_wavevectors": 2, "frequency_cm-1": 13, "speed_km_per_s": 2.3, "lifetime_ps": 120, "percent_of_heat": 1.2}, {"branch": 3, "at": "q = (0, 1/19, 1/11)", "equivalent_wavevectors": 4, "frequency_cm-1": 31, "speed_km_per_s": 4.5, "lifetime_ps": 18, "percent_of_heat": 1.1}, {"branch": 3, "at": "q = (1/5, 1/19, −1/11)", "equivalent_wavevectors": 4, "frequency_cm-1": 32, "speed_km_per_s": 4.4, "lifetime_ps": 19, "percent_of_heat": 1.1}], "heat_capacity_weighted_anharmonic_linewidth_percent_of_frequency": 4.8, "cubic_forces_at_classical_thermal_displacements_percent_of_harmonic": 26, "four_phonon_percent_of_heat_carrying_phonons_scattering": 10, "tunnelling_percent_of_conductivity": 4}, "ground_state": {"method": "r²SCAN+rVV10", "program": "dft", "energy_above_hull_meV_per_atom": 67, "magnetic_order": "none"}, "notes_on_the_results": {"notes": ["The direction of the lowest principal value lies 1° from the normal to b and c.", "In r²SCAN+rVV10 the crystal has no gap, or one of under 0.1 eV. Heat that electrons carry, which is most of a good metal's, is left out, and so is their scattering of phonons. In our test, InAs, InSb and black phosphorus, whose calculated gaps are under 0.1 eV, came within 13% of their measured conductivities. Cu, TiC and θ-TaN came within 15% of the lattice's part in published calculations that have that scattering, but W was 4 times as high. Al was about 2 to 3.5 times as high as published even without it. TiN, HfN, TaC and NbC, which were checked for their high values, were 4 to 9 times as high as published lattice parts.", "The conductivity would be 12% higher without four-phonon scattering, and 7% lower in the relaxation-time approximation.", "Our own correction for the longest sound waves, which phono3py's mesh samples poorly, gives 8% of the conductivity.", "The grains' walls are taken to scatter every phonon. The conductivity in grains includes 0.13 W/(m K) of tunnelling, which was calculated again with the walls' scattering added to the modes' widths. The values by axis within one grain include tunnelling.", "Tunnelling isn't calculated again for the mean values without four-phonon scattering and with one isotope of each element, but is held at 0.12 W/(m K).", "By the fitted force constants, the lowest optical mode at Γ is 85 cm⁻¹, moving the atoms mostly along b, with 65% of its kinetic energy on Se (51% on Se2 and 14% on Se1) and 28% on Sb; and the lowest mode of the waves that double the cell, at the zone-boundary point q = (1, 0, 0), is 17 cm⁻¹, moving the atoms mostly along b, with 68% of its kinetic energy on Se (36% on Se2 and 32% on Se1) and 26% on Sb. Under 40 cm⁻¹ the fit can be off by tens of cm⁻¹, and can hide a weak instability. A mode can be low because its atoms are heavy, so these shares needn't show which atom is held most loosely.", "At 600 K its phonons are strongly damped. Heat then also shifts their frequencies, which is left out, and can change the value by a third or more.", "A separate calculation of its harmonic spectrum, by frozen waves, found no imaginary mode at its own wavevectors."]}, "run_times": {"this_property": ["Drawing of randomly displaced supercells: 1 s on 4 vCPUs (Intel Xeon).", "r²SCAN+rVV10 single point, 248 runs: from 5 s (18 atoms, 36 k-points) to 62 s (30 atoms, 3×3×3 k-mesh) on 16 vCPUs, summing to 68 min.", "phono3py and FourPhonon, phonon Boltzmann transport with three-phonon scattering and randomly sampled four-phonon processes, after a fit of force constants to given forces (6 atoms, 2,090 three-phonon q-points): 4.8 min on 16 vCPUs (AMD EPYC).", "Together these used 19 vCPU-hours."]}}